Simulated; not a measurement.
{"material": "amorphous SiO₂/largely crystalline HfO₂ with an oxide layer of 50% Mo and 50% Ti", "family": "dipole layers between amorphous silica and largely crystalline hafnia", "design": {"dopant": "Mo", "codopant": "Ti", "share": 50}, "added_cations_1e14_per_cm2": {"Mo": 3.63, "Ti": 3.63}, "method": "Learned potentials made this structure. NEP89 quenched the two films, and PET-MAD relaxed them, and then, with every mass set to 25 u, melted the middle of the stack at 5000 K, held it at 3200 K for 4.5 ps, cooled it to 1400 K in 9 ps and then to 100 K, and relaxed it. r²SCAN at 500 eV (PAW, Γ point, dipole correction) then relaxed it for up to 12 steps, towards 0.12 eV/Å. Atoms tagged 0 stayed where the potentials put them, and those tagged 2 moved as one body. The undoped stacks' and crystalline oxides' values were calculated beforehand in the DFT code, with the same PAW files. A threshold shift is the vacuum step of a blank, which is the same stack with a layer of HfO₂, less this stack's.", "check_against_measurements": "This method missed its check: for six elements, differences between mean shifts were 0.32 V off, where 0.25 was allowed and predicting no change gives 0.44. That supports a large change's direction, and not its size. The other quantities are unchecked. No measured shift was compared for Mo. Measured with Ti alone, in other stacks: about +0.25 V for 1 nm of its oxide (Maeng et al., Applied Physics Letters 96, 082905, 2010).", "limits": "There is no silicon channel, gate metal or fixed charge, and the layer was put at the interface by hand. The potentials have no explicit long-range electrostatics. PET-MAD's energies favour large dipoles more than r²SCAN's do, so it probably exaggerates differences between layers. The slab's free faces can set its gap. The melt's height is fixed by an assumed volume for each oxide, which the added thickness mostly repeats.", "note": "This is one small glass. Its step scatters from glass to glass by 0.6 to 1.2 V, depending on the layer, so only the mean of many is a prediction. A state's shares are as the DFT code divides it among the atoms, and another division would give other shares.", "zero_of_the_shifts": "The blank only adds HfO₂ to HfO₂, which should shift nothing, yet its vacuum step lies 0.26 ± 0.05 V from that of the stack with no layer, for an unknown cause. So the zero of these shifts is unsure by about that much, and those from the blank were mostly more negative than the measured ones.", "threshold_shift_of_all_cells_V": {"mean": -0.268, "standard_error": 0.067, "cells": 127, "mean_from_the_stack_with_no_layer": -0.002}, "r2SCAN": {"vacuum_step_hafnia_less_silica_eV": -0.965, "slab_gap_eV": 2.502, "highest_filled_state_shares": {"O": 0.94, "Si": 0.0, "Hf": 0.05, "Mo": 0.0, "Ti": 0.0}, "lowest_empty_state_shares": {"O": 0.36, "Si": 0.0, "Hf": 0.03, "Mo": 0.5, "Ti": 0.11}, "threshold_shift_V": -0.453, "largest_force_left_eV_per_angstrom": 0.062, "dopants": {"Mo": {"effective_coordination_number": 3.91, "oxygen_bond_angstrom": 1.79, "share_of_its_oxygens_on_Si": 0.12, "share_of_its_oxygens_on_Hf": 0.53}, "Ti": {"effective_coordination_number": 4.29, "oxygen_bond_angstrom": 1.855, "share_of_its_oxygens_on_Si": 0.29, "share_of_its_oxygens_on_Hf": 0.47}}, "Si_O_Si_bridges": 44, "oxygens_on_one_Si": 8, "O_O_bonds": 0}, "structure_from_the_learned_potentials": {"cell_angstrom": [10.5, 10.5, 30.0], "elements": "O O O O O O Si O O O O O Si Si O O Si O O Si O O Si Si O O O Si O Si Si O O O O O Si O O O Si O O Si Si Si O Si Si Si Si Si O O Si Si O O O O O Si O O Si O O O O O O O Hf O Hf Hf O Hf Hf Hf O Hf O O O O O O O Hf Hf O Hf Hf O O O O Hf O O O Hf O O O O Hf O O O O O Hf O O O Hf Hf Hf O Hf O O O Hf Hf O O O O O O O O O O Hf Hf O O O Hf O O O O Mo O O Mo Mo O O Ti O Ti O O O O O O Mo Ti O O O O O O Ti", "tags": "1101110100001111010000111111010101100110101000101111100111111001100000012111212122221221212121112122112121121112211121111222212211221222212111221111111111111111111111111111", "positions_angstrom": [[9.412, 2.801, 11.387], [9.227, 2.045, 14.321], [5.738, 10.232, 6.352], [3.166, 7.32, 15.888], [1.756, 5.467, 12.033], [4.556, 1.232, 10.7], [6.43, 6.566, 7.58], [2.437, 4.099, 15.468], [1.25, 0.537, 7.465], [0.655, 1.933, 5.345], [3.642, 8.702, 6.79], [6.142, 5.999, 9.102], [2.43, 3.216, 14.105], [4.892, 6.454, 10.021], [10.06, 1.298, 9.135], [6.924, 0.055, 10.575], [0.728, 7.141, 7.981], [2.268, 1.895, 9.483], [9.621, 7.134, 5.435], [8.644, 1.46, 8.32], [10.139, 5.967, 7.739], [3.02, 0.403, 5.672], [3.364, 5.095, 12.135], [8.189, 9.82, 11.273], [7.82, 4.701, 10.891], [8.974, 0.363, 12.214], [4.301, 6.016, 13.103], [0.612, 5.068, 13.151], [0.461, 9.756, 5.24], [5.62, 6.897, 12.77], [0.999, 1.764, 8.502], [4.033, 5.206, 10.653], [2.16, 6.698, 7.329], [0.766, 7.408, 9.571], [6.716, 2.442, 11.631], [4.944, 6.432, 6.866], [1.363, 0.512, 5.849], [7.819, 2.54, 9.237], [7.55, 8.834, 12.394], [7.773, 0.113, 8.094], [3.4, 0.72, 9.684], [8.379, 9.39, 5.923], [9.525, 5.104, 12.95], [7.14, 9.61, 6.98], [4.124, 10.233, 6.73], [3.674, 7.267, 7.501], [6.633, 1.744, 15.776], [10.28, 2.947, 6.33], [10.255, 7.992, 10.683], [6.514, 9.413, 13.511], [1.813, 9.886, 11.854], [7.938, 3.098, 10.759], [0.909, 3.468, 13.464], [0.056, 8.493, 7.386], [9.87, 8.713, 5.933], [5.957, 1.02, 11.466], [9.167, 9.12, 10.203], [0.719, 8.68, 11.784], [3.426, 3.661, 12.896], [9.424, 0.068, 16.323], [2.424, 10.421, 18.39], [9.252, 5.818, 6.383], [8.962, 2.128, 6.868], [5.455, 7.36, 11.224], [8.378, 5.744, 11.994], [9.746, 4.379, 5.739], [3.961, 7.389, 9.096], [6.796, 8.162, 7.644], [7.65, 5.815, 6.788], [4.055, 0.388, 8.223], [0.745, 3.134, 7.645], [2.613, 10.003, 10.425], [5.17, 6.688, 23.23], [8.844, 9.091, 20.782], [3.72, 3.678, 20.775], [6.86, 5.811, 20.229], [5.169, 2.804, 24.703], [6.696, 9.144, 20.819], [3.419, 4.1, 24.333], [3.334, 0.461, 20.137], [1.67, 2.804, 24.706], [6.92, 9.351, 24.331], [10.42, 0.321, 22.945], [6.919, 2.85, 22.749], [5.51, 8.172, 13.756], [5.172, 8.056, 24.701], [5.169, 10.496, 24.755], [1.527, 4.039, 20.949], [3.417, 2.849, 22.749], [2.223, 3.192, 17.391], [3.419, 9.35, 24.331], [4.75, 0.214, 18.22], [6.917, 4.1, 24.333], [10.432, 2.708, 20.506], [7.151, 0.017, 17.537], [3.452, 5.477, 19.925], [3.419, 0.322, 22.942], [3.101, 2.588, 19.211], [8.667, 6.686, 23.231], [10.423, 8.101, 22.745], [3.242, 7.835, 18.631], [8.849, 1.532, 21.224], [10.42, 9.348, 24.332], [1.545, 1.338, 21.147], [3.42, 5.573, 22.944], [6.264, 2.483, 18.466], [4.873, 1.747, 21.073], [1.669, 6.686, 23.229], [5.678, 8.27, 16.941], [4.099, 2.508, 16.757], [0.999, 1.859, 16.821], [8.67, 8.055, 24.702], [8.669, 10.497, 24.76], [6.988, 2.321, 20.506], [4.658, 9.45, 20.617], [8.581, 3.688, 19.969], [10.42, 2.848, 22.751], [0.567, 0.023, 17.503], [0.162, 10.045, 20.701], [1.404, 5.532, 19.649], [10.492, 8.955, 18.938], [5.17, 1.437, 23.231], [3.42, 8.099, 22.747], [1.669, 5.246, 24.756], [5.169, 5.246, 24.758], [3.617, 9.144, 17.225], [1.669, 1.436, 23.233], [8.671, 2.805, 24.706], [8.48, 6.504, 21.06], [5.764, 4.13, 20.593], [8.666, 5.246, 24.759], [6.918, 5.572, 22.944], [1.631, 6.878, 21.1], [6.923, 8.101, 22.746], [1.669, 8.055, 24.7], [6.922, 0.324, 22.943], [1.67, 10.496, 24.759], [3.448, 7.71, 20.564], [10.418, 4.1, 24.335], [2.084, 9.425, 20.774], [5.342, 6.916, 21.112], [7.558, 5.352, 18.278], [8.671, 1.438, 23.234], [10.417, 5.572, 22.945], [1.083, 0.799, 12.216], [0.668, 7.501, 16.659], [2.844, 9.55, 13.059], [9.122, 4.484, 17.966], [5.806, 0.267, 12.927], [10.455, 1.002, 19.259], [1.723, 6.347, 16.059], [5.504, 1.545, 17.207], [4.495, 10.314, 15.618], [8.541, 8.015, 17.344], [8.543, 1.556, 15.866], [7.086, 7.813, 19.37], [3.011, 10.447, 14.646], [10.027, 6.187, 19.037], [2.658, 1.676, 14.391], [0.99, 6.074, 14.364], [2.045, 5.309, 17.618], [9.256, 6.866, 11.246], [7.339, 9.587, 14.908], [7.244, 9.012, 16.697], [9.065, 7.77, 19.362], [7.079, 6.162, 12.89], [9.88, 5.15, 16.589], [0.387, 3.751, 18.718], [1.964, 9.762, 16.003], [8.694, 2.88, 17.204], [6.892, 0.402, 20.087], [10.049, 1.713, 12.667]]}, "structure_after_r2SCAN": {"cell_angstrom": [10.5, 10.5, 30.0], "elements": "O O O O O O Si O O O O O Si Si O O Si O O Si O O Si Si O O O Si O Si Si O O O O O Si O O O Si O O Si Si Si O Si Si Si Si Si O O Si Si O O O O O Si O O Si O O O O O O O Hf O Hf Hf O Hf Hf Hf O Hf O O O O O O O Hf Hf O Hf Hf O O O O Hf O O O Hf O O O O Hf O O O O O Hf O O O Hf Hf Hf O Hf O O O Hf Hf O O O O O O O O O O Hf Hf O O O Hf O O O O Mo O O Mo Mo O O Ti O Ti O O O O O O Mo Ti O O O O O O Ti", "tags": "1101110100001111010000111111010101100110101000101111100111111001100000012111212122221221212121112122112121121112211121111222212211221222212111221111111111111111111111111111", "positions_angstrom": [[9.482, 2.764, 11.44], [9.5, 1.908, 14.416], [5.738, 10.232, 6.352], [3.445, 7.102, 15.958], [1.87, 5.432, 12.135], [4.628, 1.172, 10.715], [6.43, 6.566, 7.58], [2.665, 3.939, 15.528], [1.25, 0.537, 7.465], [0.655, 1.933, 5.345], [3.642, 8.702, 6.79], [6.142, 5.999, 9.102], [2.585, 3.098, 14.14], [4.901, 6.459, 10.034], [10.065, 1.287, 9.126], [7.029, 0.034, 10.601], [0.728, 7.141, 7.981], [2.279, 1.863, 9.487], [9.621, 7.134, 5.435], [8.644, 1.46, 8.32], [10.139, 5.967, 7.739], [3.02, 0.403, 5.672], [3.47, 5.039, 12.186], [8.291, 9.797, 11.301], [7.929, 4.679, 10.94], [9.074, 0.328, 12.254], [4.445, 5.93, 13.143], [0.745, 5.009, 13.26], [0.461, 9.756, 5.24], [5.724, 6.858, 12.783], [0.999, 1.764, 8.502], [4.078, 5.196, 10.679], [2.16, 6.698, 7.329], [0.818, 7.396, 9.566], [6.783, 2.411, 11.652], [4.944, 6.432, 6.866], [1.363, 0.512, 5.849], [7.863, 2.542, 9.268], [7.66, 8.789, 12.4], [7.773, 0.113, 8.094], [3.437, 0.707, 9.701], [8.379, 9.39, 5.923], [9.66, 5.09, 13.021], [7.14, 9.61, 6.98], [4.124, 10.233, 6.73], [3.674, 7.267, 7.501], [6.945, 1.578, 15.867], [10.28, 2.947, 6.33], [10.351, 7.973, 10.717], [6.657, 9.358, 13.553], [1.928, 9.843, 11.887], [8.016, 3.073, 10.801], [1.051, 3.402, 13.544], [0.056, 8.493, 7.386], [9.87, 8.713, 5.933], [6.038, 0.977, 11.491], [9.271, 9.101, 10.231], [0.827, 8.642, 11.817], [3.54, 3.581, 12.906], [9.705, -0.109, 16.414], [2.728, 10.178, 18.454], [9.252, 5.818, 6.383], [8.962, 2.128, 6.868], [5.489, 7.339, 11.246], [8.509, 5.713, 12.044], [9.746, 4.379, 5.739], [3.961, 7.389, 9.096], [6.796, 8.162, 7.644], [7.65, 5.815, 6.788], [4.055, 0.388, 8.223], [0.745, 3.134, 7.645], [2.678, 9.968, 10.433], [5.485, 6.473, 23.324], [9.157, 8.861, 20.875], [4.029, 3.454, 20.861], [7.156, 5.61, 20.32], [5.484, 2.589, 24.797], [7.024, 8.96, 20.92], [3.734, 3.885, 24.427], [3.65, 0.241, 20.203], [1.985, 2.59, 24.799], [7.236, 9.136, 24.425], [10.735, 0.107, 23.039], [7.235, 2.636, 22.843], [5.623, 8.135, 13.767], [5.487, 7.842, 24.795], [5.484, 10.282, 24.849], [1.845, 3.819, 21.051], [3.733, 2.635, 22.842], [2.546, 3.001, 17.456], [3.735, 9.136, 24.425], [5.052, 0.004, 18.277], [7.232, 3.886, 24.427], [10.753, 2.485, 20.588], [7.427, -0.176, 17.597], [3.76, 5.255, 20.004], [3.735, 0.108, 23.035], [3.409, 2.376, 19.286], [8.983, 6.472, 23.325], [10.738, 7.886, 22.838], [3.64, 7.65, 18.703], [9.185, 1.302, 21.316], [10.735, 9.133, 24.426], [1.861, 1.118, 21.234], [3.736, 5.358, 23.038], [6.572, 2.28, 18.556], [5.175, 1.535, 21.157], [1.984, 6.472, 23.323], [5.988, 8.107, 16.943], [4.415, 2.329, 16.819], [1.342, 1.644, 16.92], [8.985, 7.841, 24.796], [8.984, 10.282, 24.854], [7.31, 2.121, 20.598], [4.98, 9.246, 20.709], [8.898, 3.459, 20.058], [10.736, 2.633, 22.845], [0.868, -0.187, 17.586], [0.468, 9.828, 20.799], [1.721, 5.313, 19.761], [10.783, 8.755, 19.026], [5.486, 1.222, 23.324], [3.736, 7.885, 22.84], [1.984, 5.031, 24.85], [5.484, 5.032, 24.852], [3.919, 8.939, 17.259], [1.985, 1.222, 23.326], [8.986, 2.591, 24.8], [8.771, 6.285, 21.152], [6.078, 3.918, 20.683], [8.981, 5.032, 24.853], [7.233, 5.358, 23.037], [1.952, 6.668, 21.187], [7.238, 7.886, 22.839], [1.984, 7.84, 24.794], [7.237, 0.11, 23.037], [1.986, 10.281, 24.852], [3.772, 7.505, 20.646], [10.734, 3.886, 24.429], [2.398, 9.208, 20.839], [5.649, 6.702, 21.212], [7.874, 5.16, 18.38], [8.987, 1.223, 23.328], [10.732, 5.358, 23.039], [1.207, 0.762, 12.238], [1.0, 7.355, 16.838], [2.982, 9.493, 13.064], [9.444, 4.305, 18.07], [5.942, 0.219, 12.963], [10.783, 0.788, 19.342], [1.985, 6.167, 16.179], [5.814, 1.353, 17.294], [4.741, 10.168, 15.64], [8.826, 7.834, 17.389], [8.841, 1.398, 15.969], [7.394, 7.627, 19.462], [3.233, 10.32, 14.693], [10.332, 5.985, 19.141], [2.831, 1.554, 14.423], [1.164, 5.951, 14.508], [2.352, 5.114, 17.712], [9.373, 6.833, 11.283], [7.554, 9.451, 14.919], [7.551, 8.845, 16.715], [9.36, 7.565, 19.427], [7.195, 6.15, 12.908], [10.182, 4.979, 16.685], [0.69, 3.556, 18.811], [2.245, 9.571, 16.05], [9.024, 2.696, 17.316], [7.21, 0.209, 20.173], [10.174, 1.661, 12.699]]}, "run_times": ["melt and quench of 2 cells with the learned potential PET-MAD, 64 runs (172 atoms): 2,129 to 6,232 s each on 4 vCPUs (AMD EPYC, Intel Xeon).", "r²SCAN relaxation, 128 runs (172 atoms): 163 to 1,168 s each on 16 vCPUs (AMD EPYC, Intel Xeon).", "HSE06 single point, 4 runs (172 atoms): 788 to 1,011 s each on 16 vCPUs (AMD EPYC)."]}